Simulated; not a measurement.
{"formula": "C21H18O7", "space_group": "P1", "property": "refractive index and optical absorption", "method": {"name": "r²SCAN+rVV10 by independent particles, moved to HSE06's gap, without excitons, local fields, phonons or spin–orbit coupling", "program": "dft", "known_error": "In our tests on three crystals of molecules or rare-gas atoms the refractive index was 6 to 9% too high, partly because their relaxed cells are denser than the measured ones."}, "notes": ["Local fields, which are strong in a molecule or a molecular ion, would lower the index most along its bonds, and can halve the birefringence, though they hardly changed a carbonate's.", "The onsets rest on HSE06's gap, which is too narrow in such crystals, and leave out excitons, which lower a real edge and so take back much of that error, or reverse it. In our two tests, that gap lay 0.3 and 0.4 eV above the measured edge of absorption.", "Coordinates of k are in the reciprocal axes of the conventional cell."], "caution": "The crystal's structure or ground state is in some doubt; see the notes after the results.", "values": {"refractive_index_at_long_wavelengths": 1.94, "electronic_permittivity": 3.78, "refractive_index_at_589_nm": 2.24, "refractive_index_at_589_nm_by_polarisation": {"at 25° from a": 1.59, "at 35° from b": 1.98, "at 18° from c": 2.94}, "birefringence_at_long_wavelengths": 0.78, "birefringence_at_589_nm": 1.358, "abbe_number": null, "onset_of_direct_absorption_at_1_per_μm_eV": 2.52, "onset_above_band_gap_eV": 0.01, "onset_of_direct_absorption_at_10_per_μm_eV": 2.52, "direct_absorption_at_589_nm_per_μm": 0, "efficiency_of_an_ideal_solar_cell_0.5_μm_thick_by_direct_absorption_percent": 11.9}, "structure": {"cell": {"a": 3.753, "b": 8.085, "c": 14.442, "alpha": 72.1, "beta": 85.26, "gamma": 84.18}, "sites": [["C", "1a", 0, 0, 0], ["C", "1a", 0.0504, 0.2601, 0.4508], ["C", "1a", 0.0446, 0.9755, 0.2118], ["C", "1a", 0.066, 0.9811, 0.3061], ["C", "1a", 0.1088, 0.1259, 0.0326], ["C", "1a", 0.1384, 0.1188, 0.1327], ["C", "1a", 0.1858, 0.1278, 0.3239], ["C", "1a", 0.2562, 0.265, 0.1499], ["C", "1a", 0.2799, 0.27, 0.2446], ["C", "1a", 0.3698, 0.5703, 0.6574], ["C", "1a", 0.3957, 0.7394, 0.5942], ["C", "1a", 0.472, 0.5254, 0.7525], ["C", "1a", 0.5249, 0.8644, 0.6267], ["C", "1a", 0.507, 0.5475, 0.1858], ["C", "1a", 0.6027, 0.6521, 0.7843], ["C", "1a", 0.6289, 0.8224, 0.7227], ["C", "1a", 0.7602, 0.9463, 0.7618], ["C", "1a", 0.8492, 0.7151, 0.9171], ["C", "1a", 0.8516, 0.8962, 0.8596], ["C", "1a", 0.8482, 0.7019, 0.3757], ["C", "1a", 0.964, 0.0295, 0.8972], ["H", "1a", 0.0451, 0.6367, 0.3356], ["H", "1a", -0.0404, 0.2028, 0.5266], ["H", "1a", 0.1769, 0.2471, 0.9785], ["H", "1a", 0.2651, 0.4718, 0.6326], ["H", "1a", 0.3075, 0.7755, 0.5207], ["H", "1a", 0.3257, 0.3744, 0.0881], ["H", "1a", 0.2881, 0.6084, 0.1382], ["H", "1a", 0.4503, 0.3954, 0.8023], ["H", "1a", 0.5458, 0.9956, 0.5785], ["H", "1a", 0.5979, 0.6416, 0.2167], ["H", "1a", 0.5979, 0.7356, 0.3381], ["H", "1a", 0.7258, 0.5019, 0.1432], ["H", "1a", 0.8232, 0.3231, 0.4069], ["H", "1a", 0.798, 0.6155, 0.4491], ["H", "1a", 0.8988, 0.1661, 0.7514], ["H", "1a", 0.9325, 0.8751, 0.0487], ["H", "1a", 1.2421, 0.3557, 0.4458], ["H", "1a", 0.9441, 0.8644, 0.1989], ["O", "1a", -0.0229, 0.8523, 0.3879], ["O", "1a", 0.2178, 0.119, 0.418], ["O", "1a", 0.3917, 0.4072, 0.2669], ["O", "1a", 0.7086, 0.6022, 0.8773], ["O", "1a", 0.7899, 0.105, 0.705], ["O", "1a", 0.9669, 0.6481, 0.9971], ["O", "1a", 1.0145, 0.1782, 0.8367]], "relaxed_in": "r²SCAN+rVV10", "starting_structure": "a measured one from the Crystallography Open Database"}, "ground_state": {"method": "r²SCAN+rVV10", "program": "dft", "energy_above_hull_meV_per_atom": 251, "magnetic_order": "none"}, "notes_on_the_results": {"notes": ["Every transition is moved up by 0.60 eV, which makes the least direct gap 2.52 eV, as in HSE06. That is also its band gap, to within 0.02 eV.", "The transition across r²SCAN+rVV10's least direct gap, at the zone-boundary point k = (0, 0, 0.5), is allowed: its Kane energy 2|p|²/m is 1.06 eV, as a mean over polarisations.", "Some polarisation reaches 1 per μm at 2.52 eV, and at 3.38 eV all of them do, a spread of 0.86 eV. The first polarisation lies at 25° from c and the last nearly perpendicular to the bc plane, 76° apart.", "Up to 10 eV, the mean ε₂, smoothed by 0.1 eV, has 5 peaks, of which the lowest in energy and the most prominent are 6.3 at 2.7 eV, 2.0 at 3.6 eV, 3.8 at 5.5 eV and 1.9 at 7.1 eV.", "The mean index rises by 0.8957 from 656 to 486 nm, for an Abbe number of 1.4, which doesn't count, since the crystal absorbs at or near those wavelengths.", "Sunlight (AM1.5G) offers 6.1 mA/cm² above the band gap of 2.50 eV, of which a film 500 nm thick on a mirror, with no reflection at its front, absorbs 5.9. With only the radiative loss of a perfect absorber with that gap, a film's efficiency would be 11.9%.", "The remaining notes are on the crystal's structure and ground state.", "Its volume ends 10% smaller and its cell's a ends 9% shorter than in the measured structure from which it began. The calculation leaves out thermal and zero-point expansion.", "In our tests on crystals of molecules, so narrow a gap in r²SCAN+rVV10 was typically 25 to 40% narrower than HSE06's, which may itself be too narrow."]}, "run_times": {"this_property": ["HSE06 single point with band energies (46 atoms, 30 k-points, bands at 6 k-points): 34 s on 32 vCPUs (AMD EPYC).", "r²SCAN+rVV10 single point with independent-particle optics (46 atoms, 48 k-points, 24-point k-mesh for the optics, 177 bands, k·p interpolation between the k-points): 38 s on 16 vCPUs (AMD EPYC).", "r²SCAN+rVV10 single point with independent-particle optics (46 atoms, 48 k-points, 1 k-point for the optics, 59 empty bands): 35 s on 16 vCPUs (AMD EPYC).", "Together these used 38 vCPU-minutes."]}}